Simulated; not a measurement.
{"formula": "Sr2CeO4", "space_group": "Pbam", "property": "Seebeck coefficient against doping and temperature", "of": {"carriers": "electrons"}, "method": {"name": "Boltzmann equation at a constant relaxation time, on HSE06's bands with spin–orbit coupling, as our own script fitted them to its levels and r²SCAN's", "program": "The DFT code and BoltzTraP2 26.3.1", "known_error": "In our only tests with gaps over 1 eV in r²SCAN, on three oxides and TiCoSb, whose gaps reach 2.2 eV, it fell short of all 14 measured coefficients, typically by a third. Our checks add no k-points between the lines that a note describes, so a value can occasionally be off by several times what they show, above all where many bands cross near an edge, as in a supercell."}, "notes": ["Each mass is that of one parabolic band with as many electrons and the same conductivity or Seebeck coefficient.", "While one sign of carrier conducts, the coefficient depends on how the relaxation time changes with energy, and not on its length. The second set of values has scattering in proportion to the density of states, which in doped crystals missed measurements by more, nearly always falling short, and sometimes had the wrong sign.", "Doping only moves the Fermi level in the static crystal's bands, which is crude at 10²¹ per cm³. Phonon drag and polarons are left out, and whether the crystal can be so doped or so heated isn't calculated.", "The remaining notes are on the crystal's structure and ground state.", "The gap in r²SCAN is typically 20 to 30% too narrow, by our tests."], "caution": "Some of these results are doubtful; see the notes after them.", "structure": {"cell": {"a": 6.118, "b": 10.336, "c": 3.617}, "sites": [["Sr", "4g", 0.0637, 0.3207, 0], ["Ce", "2b", 0, 0, 0.5], ["O", "4g", 0.2267, 0.0431, 0], ["O", "4h", 0.1434, 0.8058, 0.5]], "relaxed_in": "r²SCAN", "starting_structure": "a calculated one from the Materials Project"}, "values": {"net_doping_per_cm3": [1e+18, 1e+19, 1e+20, 1e+21], "seebeck_coefficient_microvolt_per_K": {"300 K": [-759, -561, -363, -170], "600 K": [-816, -618, -420, -221], "900 K": [-848, -649, -451, -252]}, "seebeck_coefficient_with_scattering_by_density_of_states_microvolt_per_K": {"300 K": [-721, -522, -324, -130], "600 K": [-784, -586, -387, -188], "900 K": [-822, -624, -425, -226]}, "seebeck_coefficient_by_axis_microvolt_per_K": {"a": {"300 K": [-705, -507, -308, -106], "600 K": [-768, -569, -370, -170], "900 K": [-809, -611, -412, -213]}, "b": {"300 K": [null, null, null, null], "600 K": [null, null, null, null], "900 K": [null, null, null, null]}, "c": {"300 K": [-772, -574, -376, -182], "600 K": [-823, -625, -426, -227], "900 K": [-851, -653, -454, -255]}}, "conductivity_over_relaxation_time_1e18_per_ohm_m_s": {"300 K": [0.0037, 0.037, 0.36, 3.2], "600 K": [0.0021, 0.021, 0.21, 1.9], "900 K": [0.0013, 0.013, 0.13, 1.2]}, "conductivity_over_relaxation_time_by_axis_1e18_per_ohm_m_s": {"a": {"300 K": [0.002, 0.02, 0.19, 1.4], "600 K": [0.00072, 0.0072, 0.071, 0.59], "900 K": [0.00037, 0.0037, 0.037, 0.33]}, "b": {"300 K": [null, null, null, null], "600 K": [null, null, null, null], "900 K": [null, null, null, null]}, "c": {"300 K": [0.0088, 0.088, 0.88, 8.2], "600 K": [0.0054, 0.054, 0.54, 5.0], "900 K": [0.0035, 0.035, 0.35, 3.3]}}, "fermi_level_above_the_conduction_band_bottom_eV": {"300 K": [-0.18, -0.12, -0.06, 0.01], "600 K": [-0.41, -0.29, -0.17, -0.05], "900 K": [-0.66, -0.48, -0.3, -0.12]}, "conductivity_mass_in_electron_masses": {"300 K": [7.7, 7.7, 7.8, 8.7], "600 K": [14, 14, 14, 15], "900 K": [21, 21, 21, 23]}, "seebeck_mass_in_electron_masses": {"300 K": [7.8, 7.8, 7.8, 7.4], "600 K": [6.1, 6.1, 6.1, 5.7], "900 K": [5.2, 5.2, 5.2, 4.9]}, "highest_power_factor_over_relaxation_time_1e10_W_per_m_K2_s": {"300 K": 9.4, "600 K": 9.2, "900 K": 7.8}, "doping_at_that_power_factor_per_cm3": {"300 K": 9e+20, "600 K": 1e+21, "900 K": 1e+21}, "seebeck_coefficient_at_that_power_factor_microvolt_per_K": {"300 K": -179, "600 K": -221, "900 K": -252}, "gap_of_these_bands_eV": 4.04}, "ground_state": {"method": "r²SCAN", "program": "dft", "energy_above_hull_meV_per_atom": 0, "magnetic_order": "none"}, "notes_on_the_results": {"notes": ["Those differ slightly, which adds to the error of any difference between the runs, and can by itself fail a check.", "The electrons are so heavy that they may hop rather than move in bands, which the calculation assumes.", "The bands are r²SCAN's, corrected by a fit to HSE06's own levels at 39 k-points. Near the edges the fit misses a point that is left out of it by about 5 meV, on average.", "The bands have a gap of 4.04 eV. HSE06 places f bands only roughly, so these results would be unreliable if the narrow f bands of Ce lay near a band edge, which this calculation doesn't tell.", "Within 0.3 eV of their bottom, the conduction bands have minima at the zone-boundary point k = (0.5, 0.5, 0.5) (one valley, shared by 2 bands), at the zone-boundary point k = (0.5, 0.5, 0) (one valley, shared by 2 bands, 0.09 eV higher), at the zone-boundary point k = (0, 0, 0.5) (one valley, 0.24 eV higher) and at the zone-boundary point k = (0.5, 0.5, 0.5) (one valley, 0.25 eV higher). Here k is in the reciprocal axes of the conventional cell. Valleys with a barrier of under 15 meV between them count as one. Where two bands cross, the interpolation can make the crossing look like a valley.", "The electrons are so heavy that their band is probably the f band of Ce, so these values are unreliable.", "The sums count the calculated bands' states within 1.2 eV of the band edges, with BoltzTraP2's limit on the Fermi function's argument (fd._FD_XMAX) set to 60. For the second set, our script finds the mean squared velocity at each energy in bins of 0.005 meV, on up to eight randomly shifted k-meshes.", "BoltzTraP2 interpolated the bands from 182 k-points that symmetry leaves distinct, and misses further points near the edges by about 1 meV. The crystal's lattice planes lie up to 10.3 Å apart, so each k-point near a band edge was put on a line of 12 across the zone, at right angles to those planes. As a check, the sums were repeated with lines of half as many, and with a Fourier series that is smoother from one line to the next, each time with other random shifts. That changes the given tables of Seebeck coefficients and conductivities by 3% or less, with a coefficient's size taken as at least 86 μV/K and at most 500. The values along an axis are null wherever it conducts under 2% as well as the best, since the fit's errors of a few meV can exceed the bands' own dispersion along it.", "The values without an axis are for grains of all orientations side by side. It can conduct under 5% as well along b as it does at best, so the coefficient there is of little use.", "The highest power factor is sought among the dopings of 10¹⁷ to 10²¹ per cm³ that give the coefficient the carriers' own sign, and leave the Fermi level within 0.5 eV of the gap. At 600 and 900 K it is still rising at one of those limits."]}, "run_times": {"this_property": ["r²SCAN+SOC single point with band energies, 4 runs (14 atoms, 48 k-points): from 13 s (bands at 9 k-points) to 19 s (bands at 45 k-points) on 16 vCPUs (AMD EPYC), summing to 63 s.", "Gaussian-process model of a hybrid's correction to the bands, 3 runs: 1 to 2 s each on 4 vCPUs, summing to 4 s.", "HSE06+SOC single point with band energies, 2 runs (14 atoms, 20 k-points, light settings): 8.8 min (bands at 12 k-points) and 14 min (bands at 18 k-points) on 16 vCPUs (AMD EPYC).", "r²SCAN+SOC single point with band energies, 2 runs (14 atoms, 48 k-points, bands at 68 k-points): 3.1 to 3.6 min each on 16 vCPUs (Intel Xeon).", "BoltzTraP2, band interpolation and Boltzmann transport, 3 runs (14 atoms, 26 bands): from 26 s (101 irreducible k-points) to 33 s (182 irreducible k-points) on 4 vCPUs (AMD EPYC), summing to 87 s.", "BoltzTraP2, band interpolation and search for valleys (14 atoms, 26 bands, 52 irreducible k-points): 3 s on 4 vCPUs (AMD EPYC).", "Together these used 8.3 vCPU-hours."]}}